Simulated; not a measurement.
{"formula": "Ga4SbAs3", "space_group": "P-43m", "property": "core-level shift in X-ray photoemission", "of": {"line": "Sb 3d", "reference": "antimony, in space group 166"}, "method": {"name": "r²SCAN without spin–orbit coupling, with a core electron taken out of one atom in a supercell of 32 atoms, and the valence electrons relaxed (ΔSCF). Our own script subtracts the reference crystal's result", "program": "VASP 6.6.1, with our DFT code and pydefect 0.10.1 for a charged supercell's images", "known_error": "In our tests on 31 lines of mostly covalent crystals with a gap and no oxygen or halogen, it missed the measured shifts by 0.3 eV on average, usually too high, and by about 0.9 in diamond, AlN and ZnS, while in ionic oxides most shifts were about 1 eV too high."}, "notes": ["The hole leaves the supercell charged. The screening part includes a correction of +0.18 eV for its periodic images, with the electrons' permittivity of 13.0 that our DFT code gives in r²SCAN.", "Counted from the valence band's top, as the known error's measurements of such crystals are too, a shift tells as much of that top as of the atom's charge. Counted from the Fermi level, as most spectra are, the line would lie higher by up to that top's real distance from the conduction band. The top is r²SCAN's, whose error differs between kinds of state, so a small shift between two crystals with unlike tops may be the functional's.", "If the valence band's top is mainly of the p states of Sb, spin–orbit coupling would raise it, and the shift with it, by tenths of an eV.", "A positive shift is a higher binding energy than the reference's. The initial-state part is from the level's depth in the ground state, and the screening part is positive where the hole is screened less well than in the reference. Satellites, vibrations and surfaces are left out.", "The level's depth is from the crystal's own cell, and the screening part from two runs of the supercell with the same settings, with the hole and without. There the hole's atom is a species of its own, and the others may have softer PAW files.", "The reference was calculated at its measured structure.", "The remaining notes are on the crystal's structure and ground state.", "With spin–orbit coupling a gap in r²SCAN+rVV10 is usually too narrow, so it needn't be nearer the real one than the gap without."], "caution": "The crystal's structure or ground state is in some doubt; see the notes after the results.", "structure": {"cell": {"a": 5.764}, "sites": [["Ga", "4e", 0.2584, 0.2584, 0.2584], ["Sb", "1a", 0, 0, 0], ["As", "3c", 0, 0.5, 0.5]], "relaxed_in": "r²SCAN+rVV10", "starting_structure": "an ordered model of a disordered alloy, made by putting other elements into a structure from the Materials Project or the Crystallography Open Database and relaxing it with the learned potential PET-OMat"}, "values": {"binding_energy_from_the_valence_band_top_eV": 527.48, "binding_energy_shift_eV": -0.72, "initial_state_part_eV": -1.17, "screening_part_eV": 0.45, "counted_from": "the valence band's top", "reference_counted_from": "the Fermi level"}, "ground_state": {"method": "r²SCAN+rVV10", "program": "our DFT code", "energy_above_hull_meV_per_atom": 29, "magnetic_order": "none"}, "notes_on_the_results": {"notes": ["The remaining notes are on the crystal's structure and ground state.", "In r²SCAN+rVV10, a gap as narrow as this crystal's is often half the real one, or less."]}, "run_times": {"this_property": ["Our DFT code, r²SCAN DFPT permittivity and Born charges with their ground state (8 atoms, 256 k-points, further k-points of its own for the field's response): 22 s on 16 vCPUs (AMD EPYC).", "pydefect, image-charge correction: 2 s on 4 vCPUs (AMD EPYC).", "Its runs, timed or not, include those on its reference."]}}